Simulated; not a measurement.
{"material": "Y2Ni12P7", "space_group": "P-6 (174)", "method": "Plane-wave PAW DFT in our DFT code, on a perfect, fully ordered crystal, which may really be disordered, or stable only at another pressure or temperature. The main method, r²SCAN, relaxed it at 0 K within its space group, and searched its primitive cell for a lower electronic or magnetic state. Its Fermi surface is in r²SCAN, PBEsol, LAK (the meta-GGA of Lebeda, Aschebrock and Kümmel), HSE06 and r²SCAN with spin–orbit coupling, all from that structure and any moments, with no further search. Spin–orbit coupling is left out unless it's named. The interpolated bands were cut into sheets at a row of energies, for a thermal mean at 295 K, and Chambers's formula was summed over the electrons' semiclassical orbits on them, without magnetic breakdown. Except in any section on phonons, the scattering isn't calculated. Every state is assumed to have either the same mean free path λ or the same relaxation time, whose size then cancels from the weak-field Hall coefficient. In r²SCAN with spin–orbit coupling the sheets are the program's coarser ones, since the run with the usual ones failed. The Hall tensors for assumed scattering in r²SCAN with spin–orbit coupling, at 295 K, and any bands' parts of them, come instead from further runs, in which our own code summed the weak-field limit of Chambers's formula over the sheets' triangles, with no orbits. Those sheets were cut at the usual accuracy.", "definitions": "The Hall tensor R is that of E = (R B) × J, and is negative for electrons. Its mean is a third of its trace. The Hall density is 1/|eR|, from that mean, and counts the carriers only for a single round pocket. ρλ is the resistivity times an equal path, and its mean is that of the mean conductivity. The Hall mobility is the size of the mean R over the mean resistivity, so in an anisotropic metal it mixes directions. It's left out where the anisotropy is extreme, or puts it above the mobility for every choice of axes. The ballistic conductance is per area of the named plane. x lies along a, y in the plane of a and b, and z at right angles to both.", "tests": "Our tests, as shares of a Hall tensor's largest component (or of 0.5e-10 m³/C, if that is more), for assumed scattering: in the main method, finer meshes and sheets moved about 4,000 metals' tensors at 0 K by a median 0.3%, about one in 100 by over 10%, and the worst by 56%. Our own sum over the triangles stands in for the orbits where the usual sheets failed, where ρλ differs over tenfold between directions, or where the tensors at 0 and 295 K lie very far apart. In PBEsol, VASP with BoltzTraP2 repeated 131 cells of up to 8 atoms within a median 2.5% for equal paths and 5% for equal times, though a tenth were over about 20% off, and the worst 73%. The finer settings moved the mean transverse magnetoresistance at 100 T nm by a median 0.3% of itself and up to 20%, where it's over 0.001%. HSE06's k-mesh is twice as coarse as the others', and neither it nor the phonons' meshes were tested.", "lab_check": "Our Hall coefficients missed their lab check, which was fixed beforehand for equal paths. In 15 nonmagnetic compounds at room temperature, two of them silicides and none an aluminide, the main method's differed from the measured ones by a median 59%, with one sign wrong, and 5 of 14 elements' signs were wrong too. For equal times the compounds' differed by 57%, with no sign wrong. With the phonons' own scattering they differed by 39%, with no sign wrong, in the 14 that gave a value. Most of the measurements are of films or were read off figures, and three doubtful ones were left out. Other studies of three of our worst misses, which we looked for only afterwards, differ from those used by up to tenfold and lie nearer to ours, so these figures may overstate our errors up to twofold.", "series": ["Crystals in P-6 with 3+3+3+3 Ni, 1+3+3 P and 1+1 X in the primitive cell: Hall coefficients"], "doubts": ["Some of these results are doubtful; see the notes after them."], "with_the_phonons'_scattering": "Its phonons weren't calculated, so its stability is unchecked too.", "Hall_coefficient_at_295_K_for_assumed_scattering_1e-10_m3_C": {"r²SCAN": {"equal_mean_free_paths": {"field along a": 2.08, "field along c": 7.14, "mean": 3.77}, "equal_relaxation_times": {"field along a": 2.2, "field along c": 0.37, "mean": 1.59}}, "PBEsol": {"equal_mean_free_paths": {"field along a": 1.31, "field along c": 12.4, "mean": 5.02}, "equal_relaxation_times": {"field along a": 2.01, "field along c": 7.35, "mean": 3.79}}, "LAK": {"equal_mean_free_paths": {"field along a": 2.45, "field along c": 10.4, "mean": 5.09}, "equal_relaxation_times": {"field along a": 2.77, "field along c": 3.44, "mean": 3.0}}, "HSE06": {"equal_mean_free_paths": {"field along a": 4.23, "field along c": -2.67, "mean": 1.93}, "equal_relaxation_times": {"field along a": 2.83, "field along c": -10.7, "mean": -1.69}}, "r²SCAN with spin–orbit coupling": {"equal_mean_free_paths": {"field along a": 1.97, "field along c": 9.74, "mean": 4.56}, "equal_relaxation_times": {"field along a": 2.33, "field along c": 2.87, "mean": 2.51}}}, "its_mean_for_equal_paths": {"sign": "All 5 methods with a value have it positive, though they share that assumption.", "range_across_methods_1e-10_m3_C": 3.16, "as_percent_of_their_mean_size": 78.0, "equal_times_give_the_opposite_sign_in": ["HSE06"]}, "from_that_mean": {"r²SCAN": {"sign": "as of holes", "Hall_density_1e22_per_cm3": 1.66, "Hall_density_per_atom": 0.202, "Hall_mobility_for_each_nm_of_path_cm2_V_s": 1.35}, "PBEsol": {"sign": "as of holes", "Hall_density_1e22_per_cm3": 1.24, "Hall_density_per_atom": 0.152, "Hall_mobility_for_each_nm_of_path_cm2_V_s": 1.75}, "LAK": {"sign": "as of holes", "Hall_density_1e22_per_cm3": 1.23, "Hall_density_per_atom": 0.15, "Hall_mobility_for_each_nm_of_path_cm2_V_s": 1.83}, "r²SCAN with spin–orbit coupling": {"sign": "as of holes", "Hall_density_1e22_per_cm3": 1.37, "Hall_density_per_atom": 0.167, "Hall_mobility_for_each_nm_of_path_cm2_V_s": 1.63}}, "by_band_in_r²SCAN_for_equal_paths": {"about": "The bands near the Fermi level, upwards in energy, but for those with next to no part. Two that a screw axis sticks together on a face of the zone count as one.", "bands": [{"percent_of_the_conductivity": 1.7, "part_of_the_mean_Hall_coefficient_1e-10_m3_C": 1.28}, {"percent_of_the_conductivity": 12.0, "part_of_the_mean_Hall_coefficient_1e-10_m3_C": 4.5}, {"percent_of_the_conductivity": 21.6, "part_of_the_mean_Hall_coefficient_1e-10_m3_C": 0.035}, {"percent_of_the_conductivity": 24.2, "part_of_the_mean_Hall_coefficient_1e-10_m3_C": 0.819}, {"percent_of_the_conductivity": 39.4, "part_of_the_mean_Hall_coefficient_1e-10_m3_C": -1.6}, {"percent_of_the_conductivity": 1.0, "part_of_the_mean_Hall_coefficient_1e-10_m3_C": -1.27}]}, "magnetoresistance": {"about": "The rise of the resistivity in a field, in % and to no finer than 0.001, for equal paths. It depends only on the field times the path. A mean is over fields and currents along x, y and z. These values have no lab check.", "transverse_mean": {"r²SCAN": {"100 T nm": 2.2, "1000 T nm": 78.0}, "PBEsol": {"100 T nm": 2.4, "1000 T nm": 82.0}, "LAK": {"100 T nm": 2.3, "1000 T nm": 79.0}, "HSE06": {"100 T nm": 1.6, "1000 T nm": 60.0}, "r²SCAN with spin–orbit coupling": {"100 T nm": 2.3, "1000 T nm": 78.0}}, "longitudinal_mean": {"r²SCAN": {"100 T nm": 1.0, "1000 T nm": 23.0}, "PBEsol": {"100 T nm": 1.1, "1000 T nm": 22.0}, "LAK": {"100 T nm": 1.1, "1000 T nm": 22.0}, "HSE06": {"100 T nm": 0.88, "1000 T nm": 20.0}, "r²SCAN with spin–orbit coupling": {"100 T nm": 1.1, "1000 T nm": 23.0}}, "in_r²SCAN_at_100_T_nm": {"field along x": {"current along x": 1.5, "current along y": 4.0, "current along z": 0.96}, "field along y": {"current along x": 4.0, "current along y": 1.5, "current along z": 0.96}, "field along z": {"current along x": 1.6, "current along y": 1.6, "current along z": 0.16}}}, "Fermi_surface": {"r²SCAN": {"rho_lambda_1e-16_ohm_m2": {"along a": 56.7, "along c": 13.8, "mean": 27.8}, "mean_speed_1e5_m_s": 2.13, "ballistic_conductance_1e15_S_m2": {"(0001)": 0.414, "(10-10)": 0.167, "(11-20)": 0.168, "(10-11)": 0.386}}, "PBEsol": {"rho_lambda_1e-16_ohm_m2": {"along a": 60.2, "along c": 14.1, "mean": 28.8}, "mean_speed_1e5_m_s": 1.96, "ballistic_conductance_1e15_S_m2": {"(0001)": 0.406, "(10-10)": 0.161, "(11-20)": 0.162, "(10-11)": 0.376}}, "LAK": {"rho_lambda_1e-16_ohm_m2": {"along a": 57.4, "along c": 13.7, "mean": 27.8}, "mean_speed_1e5_m_s": 2.18, "ballistic_conductance_1e15_S_m2": {"(0001)": 0.416, "(10-10)": 0.165, "(11-20)": 0.167, "(10-11)": 0.388}}, "HSE06": {"rho_lambda_1e-16_ohm_m2": {"along a": 51.4, "along c": 12.9, "mean": 25.8}, "mean_speed_1e5_m_s": 3.56, "ballistic_conductance_1e15_S_m2": {"(0001)": 0.439, "(10-10)": 0.18, "(11-20)": 0.181, "(10-11)": 0.412}}, "r²SCAN with spin–orbit coupling": {"rho_lambda_1e-16_ohm_m2": {"along a": 57.3, "along c": 13.9, "mean": 28.0}, "mean_speed_1e5_m_s": 2.11, "ballistic_conductance_1e15_S_m2": {"(0001)": 0.411, "(10-10)": 0.165, "(11-20)": 0.166, "(10-11)": 0.383}}}, "at_0_K": {"Hall_coefficient_1e-10_m3_C": {"r²SCAN": {"equal_mean_free_paths": {"field along a": -0.332, "field along c": 10.5, "mean": 3.27}, "equal_relaxation_times": {"field along a": 0.149, "field along c": -2.46, "mean": -0.719}}}, "largest_change_of_a_component_with_finer_meshes_and_sheets_in_r²SCAN": {"equal_mean_free_paths": {"1e-10_m3_C": 0.021, "percent_of_the_largest_component": 0.2}, "equal_relaxation_times": {"1e-10_m3_C": 0.014, "percent_of_the_largest_component": 0.6}}}, "copper_calculated_likewise": {"Hall_coefficient_at_295_K_1e-10_m3_C": {"with_the_phonons'_scattering": {"r²SCAN": -0.399, "PBEsol": -0.389, "RPBE": -0.477}, "equal_mean_free_paths": {"r²SCAN": -0.357, "PBEsol": -0.358, "LAK": -0.35, "HSE06": -0.375}, "equal_relaxation_times": {"r²SCAN": -0.452, "PBEsol": -0.453, "LAK": -0.444, "HSE06": -0.472}}, "transverse_magnetoresistance_at_100_T_nm_percent": {"r²SCAN": 0.027, "PBEsol": 0.027, "LAK": 0.027, "HSE06": 0.028}}, "structure_in_r²SCAN": {"conventional_cell": {"lengths_A": [8.9793, 8.9793, 3.6696], "angles_deg": [90.0, 90.0, 120.0]}, "primitive_vectors_A": [[8.9793, 0.0, 0.0], [-4.4896, 7.7763, 0.0], [0.0, 0.0, 3.6696]], "fractional_sites": [["Y", 0.0, 0.0, 0.0], ["Y", 0.3333, 0.6667, 0.5], ["Ni", 0.0995, 0.3943, 0.0], ["Ni", 0.6057, 0.7052, 0.0], ["Ni", 0.2948, 0.9005, 0.0], ["Ni", 0.3929, 0.2111, 0.0], ["Ni", 0.7889, 0.1818, 0.0], ["Ni", 0.8182, 0.6071, 0.0], ["Ni", 0.0477, 0.7635, 0.5], ["Ni", 0.2365, 0.2841, 0.5], ["Ni", 0.7159, 0.9523, 0.5], ["Ni", 0.5466, 0.1202, 0.5], ["Ni", 0.8798, 0.4264, 0.5], ["Ni", 0.5736, 0.4534, 0.5], ["P", 0.6667, 0.3333, 0.0], ["P", 0.0738, 0.6293, 0.0], ["P", 0.3707, 0.4445, 0.0], ["P", 0.5555, 0.9262, 0.0], ["P", 0.2633, 0.0386, 0.5], ["P", 0.9614, 0.2247, 0.5], ["P", 0.7753, 0.7367, 0.5]]}, "notes_on_the_results": {"doubts": ["In HSE06 the program warned of a possible lower state, with a gap or unpaired spins, though true metals can get that warning too. None was searched for.", "In r²SCAN its ρλ differs 4.1-fold between directions, so a polycrystal's Hall coefficient can lie far from this mean."]}, "run_times": ["r²SCAN relaxation of the crystal, with a search for lower electronic states, in our DFT code (21 atoms): 406 s on 32 vCPUs (AMD EPYC).", "r²SCAN Fermi sheets at 295 K, with their orbits in a magnetic field, in our DFT code (21 atoms): 306 s on 16 vCPUs (Intel Xeon).", "r²SCAN Fermi sheets at 0 K, with their orbits in a magnetic field, in our DFT code, 2 runs (21 atoms): 66 to 135 s each on 16 vCPUs (AMD EPYC).", "PBEsol Fermi sheets at 295 K, with their orbits in a magnetic field, in our DFT code (21 atoms): 149 s on 16 vCPUs (Intel Xeon).", "LAK Fermi sheets at 295 K, with their orbits in a magnetic field, in our DFT code (21 atoms): 227 s on 16 vCPUs (Intel Xeon).", "HSE06 Fermi sheets at 295 K, with their orbits in a magnetic field, in our DFT code (21 atoms): 398 s on 16 vCPUs (AMD EPYC).", "r²SCAN with spin–orbit coupling Fermi sheets at 295 K, with their orbits in a magnetic field, in our DFT code, in which at least one calculation stopped for want of memory: 615 s on 16 vCPUs (Intel Xeon).", "r²SCAN with spin–orbit coupling Fermi sheets at 295 K, with their orbits in a magnetic field, in our DFT code (21 atoms): 388 s on 16 vCPUs (Intel Xeon).", "r²SCAN with spin–orbit coupling Fermi sheets at 295 K, for the sum over their triangles, in our DFT code, in which at least one calculation stopped for want of memory (21 atoms): 294 s on 16 vCPUs (AMD EPYC).", "r²SCAN with spin–orbit coupling Fermi sheets at 295 K, for the sum over their triangles, in our DFT code (21 atoms): 863 s on 32 vCPUs (AMD EPYC)."]}